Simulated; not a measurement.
{"formula": "HfH2Po", "space_group": "R3m", "property": "refractive index and optical absorption", "method": {"name": "r²SCAN by independent particles, moved to HSE06's gap, without excitons, local fields, phonons or spin–orbit coupling", "program": "dft", "known_error": "In our test on PbTe, whose gap spin–orbit coupling nearly closes, this method falsely made it a solar cell of 28% efficiency."}, "notes": ["The onsets share the error of HSE06's gap. We have no test against measurement on compounds of Po or At, and in our tests on 56 of Tl, Pb or Bi, HSE06 without spin–orbit coupling missed the measured gap by 0.5 eV on average, and was usually too wide.", "Coordinates of k are in the reciprocal axes of the conventional cell.", "The remaining notes are on the crystal's structure and ground state.", "Nearly all the compounds of Po from which the hull is built are copies of like elements' compounds, so a missing competing phase is likelier than usual.", "The ground state's two gaps alone don't show whether spin–orbit coupling has inverted the bands.", "Without spin–orbit coupling, the gap in r²SCAN of a compound of Pb, Bi or Po can be far wider than the real one, as it is in PbTe and Bi₂Te₃.", "With spin–orbit coupling a gap in r²SCAN is usually too narrow, unless the bands are inverted, so it needn't be nearer the real one than the gap without."], "caution": "Some of these results are doubtful; see the notes after them.", "values": {"refractive_index_at_long_wavelengths": 4.33, "electronic_permittivity": 18.7, "refractive_index_at_589_nm": 3.16, "refractive_index_at_589_nm_by_polarisation": {"across c": 2.89, "along c": 4.05}, "birefringence_at_long_wavelengths": 0.627, "birefringence_at_589_nm": 1.158, "abbe_number": null, "onset_of_direct_absorption_at_1_per_μm_eV": 1.13, "onset_above_band_gap_eV": 0.58, "onset_of_direct_absorption_at_10_per_μm_eV": 1.2, "direct_absorption_at_589_nm_per_μm": 44, "efficiency_of_an_ideal_solar_cell_0.5_μm_thick_by_direct_absorption_percent": 11.1}, "structure": {"cell": {"a": 3.621, "c": 15.537}, "sites": [["Hf", "3a", 0, 0, 0], ["H", "3a", 0, 0, 0.3202], ["H", "3a", 0, 0, 0.6229], ["Po", "3a", 0, 0, 0.8011]], "relaxed_in": "r²SCAN", "starting_structure": "a guess, made by putting other elements into another crystal's structure, with its cell estimated from like compounds, by learned potentials and a fit to DFT's volumes"}, "ground_state": {"method": "r²SCAN", "program": "dft", "energy_above_hull_meV_per_atom": 43, "magnetic_order": "none"}, "notes_on_the_results": {"notes": ["Spin–orbit coupling takes much of HSE06's least direct gap, so this spectrum, which lacks it, may be far from the real one.", "Every transition is moved up by 0.23 eV, which makes the least direct gap 1.13 eV, as in HSE06. The band gap in HSE06 is 0.55 eV, and without phonons nothing is absorbed between the two.", "The transition across r²SCAN's least direct gap, at a point near k = (0.1, 0.1, 1.49), is allowed: its Kane energy 2|p|²/m is 2.25 eV, as a mean over polarisations (2.8 across c and 1.1 along c).", "The polarisations' onsets lie close together: their spread, from where one reaches 1 per μm to where all do, is 0.01 eV.", "Up to 8 eV, the mean ε₂, smoothed by 0.1 eV, has peaks of 21 at 1.7 eV, 15 at 3.4 eV and 15 at 5.1 eV.", "Light of 589 nm lies above the direct gap, so the index there is the real part of a complex one, which we haven't tested and which can change fast with the wavelength. The mean index doesn't rise from 656 nm to 486, where it is 3.76 and 3.27, so it has no Abbe number.", "Sunlight (AM1.5G) offers 64.7 mA/cm² above the band gap of 0.55 eV, of which a film 500 nm thick on a mirror, with no reflection at its front, absorbs 43.2 by direct transitions. With only the radiative loss of a perfect absorber with that gap, a film's efficiency would be 11.1%. With so indirect a gap a real film also absorbs with a phonon's help, as silicon does, and could be far more efficient.", "Spin–orbit coupling, which is left out, narrows the least direct gap by 0.55 eV, and may move the onsets by as much. A solar cell's efficiency could be far from this one.", "Spin–orbit coupling may invert these bands, which would make this spectrum's edge false."]}, "run_times": {"this_property": ["HSE06 single point with band energies (4 atoms, 256 k-points, bands at 4 k-points): 35 s on 16 vCPUs (Intel Xeon).", "r²SCAN single point with independent-particle optics, 2 runs (4 atoms, 675 k-points): 12 s (1 k-point for the optics, 12 empty bands) and 95 s (19 empty bands, k·p interpolation between the k-points) on 4 vCPUs (Intel Xeon).", "Together these used 16 vCPU-minutes."]}}